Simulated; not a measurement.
{"formula": "NaSrP", "space_group": "P-62m", "property": "Seebeck coefficient against doping and temperature", "of": {"carriers": "holes"}, "method": {"name": "Boltzmann equation at a constant relaxation time, on r²SCAN's bands with spin–orbit coupling and without rVV10", "program": "The DFT code and BoltzTraP2 26.3.1", "known_error": "In our only tests with gaps over 1 eV in r²SCAN, on three oxides and TiCoSb, whose gaps reach 2.2 eV, it fell short of all 14 measured coefficients, typically by a third."}, "notes": ["BoltzTraP2 interpolated the bands from 68 k-points that symmetry leaves distinct, and misses further points near the edges by about 3 meV.", "Each mass is that of one parabolic band with as many holes and the same conductivity or Seebeck coefficient.", "The values without an axis are for grains of all orientations side by side.", "While one sign of carrier conducts, the coefficient depends on how the relaxation time changes with energy, and not on its length. The second set of values has scattering in proportion to the density of states, which in doped crystals missed measurements by more, nearly always falling short, and sometimes had the wrong sign.", "Doping only moves the Fermi level in the static crystal's bands, which is crude at 10²¹ per cm³. Phonon drag and polarons are left out, and whether the crystal can be so doped or so heated isn't calculated.", "The remaining notes are on the crystal's structure and ground state.", "The gap in r²SCAN+rVV10 is typically 20 to 30% too narrow, by our tests."], "caution": "Some of these results are doubtful; see the notes after them.", "values": {"net_doping_per_cm3": [1e+18, 1e+19, 1e+20, 1e+21], "seebeck_coefficient_microvolt_per_K": {"300 K": [446, 253, 96, 83], "600 K": [589, 394, 221, 143], "900 K": [713, 516, 328, 188]}, "seebeck_coefficient_with_scattering_by_density_of_states_microvolt_per_K": {"300 K": [381, 191, 37, -64], "600 K": [492, 296, 112, -17], "900 K": [580, 383, 190, 33]}, "seebeck_coefficient_by_axis_microvolt_per_K": {"a": {"300 K": [458, 265, 107, 36], "600 K": [584, 388, 208, 100], "900 K": [691, 494, 304, 163]}, "c": {"300 K": [443, 250, 93, 97], "600 K": [591, 396, 226, 154], "900 K": [719, 522, 335, 193]}}, "conductivity_over_relaxation_time_1e18_per_ohm_m_s": {"300 K": [0.053, 0.51, 3.9, 14], "600 K": [0.03, 0.3, 2.5, 14], "900 K": [0.018, 0.18, 1.7, 12]}, "conductivity_over_relaxation_time_by_axis_1e18_per_ohm_m_s": {"a": {"300 K": [0.017, 0.17, 1.5, 4.9], "600 K": [0.011, 0.1, 0.89, 4.2], "900 K": [0.0058, 0.057, 0.53, 3.5]}, "c": {"300 K": [0.12, 1.2, 8.8, 34], "600 K": [0.07, 0.69, 5.8, 33], "900 K": [0.042, 0.42, 4.0, 30]}}, "undoped_seebeck_coefficient_microvolt_per_K": {"900 K": -599}, "undoped_seebeck_coefficient_with_scattering_by_density_of_states_microvolt_per_K": {"900 K": -846}, "undoped_seebeck_coefficient_by_axis_microvolt_per_K": {"a": {"900 K": -717}, "c": {"900 K": -556}}, "undoped_conductivity_over_relaxation_time_1e18_per_ohm_m_s": {"900 K": 9.4e-05}, "undoped_conductivity_over_relaxation_time_by_axis_1e18_per_ohm_m_s": {"a": {"900 K": 3.7e-05}, "c": {"900 K": 0.00021}}, "undoped_carriers_of_each_sign_per_cm3": {"900 K": 1200000000000000.0}, "fermi_level_below_the_valence_band_top_eV": {"300 K": [-0.07, -0.01, 0.09, 0.23], "600 K": [-0.22, -0.1, 0.03, 0.19], "900 K": [-0.43, -0.25, -0.07, 0.14]}, "conductivity_mass_in_electron_masses": {"300 K": [0.53, 0.55, 0.72, 1.9], "600 K": [0.93, 0.95, 1.1, 2.0], "900 K": [1.6, 1.6, 1.7, 2.3]}, "seebeck_mass_in_electron_masses": {"300 K": [0.69, 0.7, 0.74, 2.9], "600 K": [1.1, 1.1, 1.2, 2.9], "900 K": [1.8, 1.8, 2.0, 2.9]}, "highest_power_factor_over_relaxation_time_1e10_W_per_m_K2_s": {"300 K": 10, "600 K": 28, "900 K": 43}, "doping_at_that_power_factor_per_cm3": {"300 K": 1e+21, "600 K": 1e+21, "900 K": 1e+21}, "seebeck_coefficient_at_that_power_factor_microvolt_per_K": {"300 K": 83, "600 K": 143, "900 K": 188}, "with_a_coefficient_of_at_least_100_microvolt_per_K": {"highest_power_factor_over_relaxation_time_1e10_W_per_m_K2_s": {"300 K": 4.1}, "doping_at_that_power_factor_per_cm3": {"300 K": 4e+19}, "seebeck_coefficient_at_that_power_factor_microvolt_per_K": {"300 K": 155}}, "gap_of_these_bands_eV": 1.78}, "structure": {"cell": {"a": 7.631, "c": 4.47}, "sites": [["Na", "3f", 0.2417, 0, 0], ["Sr", "3g", 0.5848, 0, 0.5], ["P", "1b", 0, 0, 0.5], ["P", "2c", "1/3", "2/3", 0]], "relaxed_in": "r²SCAN+rVV10", "starting_structure": "a calculated one from the Materials Project"}, "ground_state": {"method": "r²SCAN+rVV10", "program": "dft", "energy_above_hull_meV_per_atom": 0, "magnetic_order": "none"}, "notes_on_the_results": {"notes": ["The bands have a gap of 1.78 eV, against a gap of 1.78 eV without spin–orbit coupling.", "Within 0.3 eV of their top, the valence bands have maxima at Γ (one valley), at Γ (one valley, 0.21 eV lower) and at Γ (one valley, shared by 2 bands, 0.24 eV lower).", "The undoped values hang on the gap, and the coefficient above all on the assumption that electrons and holes have the same relaxation time. At 900 K they hold only for a perfect crystal, since a real one's defects can outnumber so few carriers. At 900 K the coefficient can be tens of μV/K off, since the sums count no state over 18 kT from the Fermi level. At 300 and 600 K the gap is too wide for the sums to give them.", "The highest power factor is sought among the dopings of 10¹⁷ to 10²¹ per cm³ that give the coefficient the carriers' own sign, and leave the Fermi level within 0.5 eV of the gap. At 300, 600 and 900 K it is still rising at one of those limits. At 300 K its coefficient is under 100 μV/K in size, so the carriers' own conduction of heat would leave a poor thermoelectric."]}, "run_times": {"this_property": ["r²SCAN single point, 2 runs (9 atoms): 6 s (45 k-points) and 9 s (225 k-points) on 4 vCPUs (AMD EPYC).", "r²SCAN single point with band energies, 2 runs (9 atoms, 45 k-points): 6 s (bands at 3 k-points) and 13 s (bands at 47 k-points) on 4 vCPUs (AMD EPYC).", "r²SCAN+SOC single point with band energies, 3 runs (9 atoms, 45 k-points): from 9 s (bands at 20 k-points) to 16 s (bands at 51 k-points) on 16 vCPUs (AMD EPYC), summing to 36 s.", "BoltzTraP2, band interpolation and Boltzmann transport (9 atoms, 20 bands, 68 irreducible k-points): 8 s on 4 vCPUs (AMD EPYC).", "BoltzTraP2, band interpolation and search for valleys (9 atoms, 20 bands, 68 irreducible k-points): 3 s on 4 vCPUs (AMD EPYC).", "Together these used 13 vCPU-minutes."]}}